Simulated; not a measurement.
{"material": "amorphous Ga₆₃Zn₃₂Sn₅ oxide", "nominal_atomic_percent": {"Ga": 26.64, "O": 57.72, "Sn": 2.11, "Zn": 13.53}, "how_its_cells_were_made": "The learned potential PET-MAD-S 1.6 cooled 6 melts of about 97 atoms (starting temperature 2800 to 3100 K) at 61 to 69 K/ps, with its pressure corrected to DFT's, to 45% of their starting temperature, and then to 300 K in a few ps. VASP, in r²SCAN+rVV10 without spin, then relaxed each glass's atoms and volume at 0 K. Springs kept the hot anions from pairing. So fast a quench leaves more disorder than a real glass has, and the composition may really crystallise or unmix.", "cell": "Number 5 of 6. One cell's values scatter about the glass's.", "atoms_in_the_cell": {"Ga": 26, "O": 56, "Sn": 2, "Zn": 13}, "structure": {"method": "A learned potential's quench, last relaxed in r²SCAN+rVV10 by our DFT code.", "cubic_cell_side_angstrom": 10.641, "positions_angstrom": {"Ga": [[4.87, 6.08, 5.17], [4.13, 6.62, 9.57], [9.42, 7.32, 4.37], [1.88, 4.92, 10.43], [8.96, 8.54, 6.89], [9.39, 7.49, 0.1], [6.74, 8.55, 5.1], [10.43, 4.54, 5.38], [6.96, 6.54, 2.27], [4.41, 10.63, 4.91], [4.29, 2.34, 2.54], [7.12, 3.18, 1.4], [5.34, 2.97, 5.47], [2.62, 10.17, 2.88], [5.33, 1.3, 10.09], [1.24, 7.47, 2.01], [10.4, 10.07, 4.07], [10.03, 5.1, 8.54], [9.67, 1.91, 2.99], [3.45, 1.45, 7.48], [4.53, 3.94, 8.85], [4.11, 7.33, 2.22], [0.14, 10.37, 0.9], [8.59, 2.03, 6.05], [1.23, 9.93, 7.6], [6.59, 0.33, 7.32]], "O": [[5.45, 2.35, 0.99], [6.59, 0.07, 9.23], [6.13, 10.1, 4.35], [10.22, 0.78, 10.21], [5.37, 7.64, 5.99], [2.43, 6.06, 8.92], [8.75, 6.84, 6.21], [3.74, 6.33, 0.68], [8.35, 1.33, 7.76], [5.32, 5.56, 8.75], [4.03, 0.66, 3.08], [8.31, 4.67, 8.28], [5.24, 6.45, 3.39], [1.39, 0.25, 4.08], [7.9, 2.15, 2.71], [6.44, 4.86, 1.59], [8.71, 6.42, 1.44], [5.75, 2.55, 8.73], [1.74, 9.3, 9.31], [10.11, 6.86, 9.16], [8.18, 8.8, 10.12], [4.55, 8.43, 9.26], [1.29, 3.6, 4.87], [0.41, 4.03, 9.68], [3.42, 9.15, 4.34], [3.26, 3.8, 2.46], [9.71, 1.3, 4.78], [3.41, 3.88, 10.34], [9.82, 0.12, 2.43], [5.93, 7.82, 1.31], [7.27, 9.29, 6.84], [8.19, 2.82, 10.64], [5.85, 4.68, 5.9], [3.63, 0.93, 9.3], [7.64, 7.49, 3.79], [3.43, 3.35, 7.49], [10.46, 3.18, 1.98], [0.11, 8.52, 0.86], [9.27, 9.12, 5.12], [10.1, 9.51, 7.88], [0.9, 5.9, 1.05], [2.11, 8.39, 6.87], [4.71, 10.51, 6.93], [8.79, 3.79, 5.67], [0.42, 8.23, 3.61], [10.15, 5.67, 3.95], [4.96, 10.35, 0.57], [3.86, 1.76, 5.54], [3.09, 5.83, 5.54], [6.7, 1.69, 5.91], [5.64, 2.79, 3.69], [0.42, 5.22, 6.99], [2.89, 8.69, 1.6], [2.51, 6.69, 3.16], [1.72, 0.91, 7.01], [1.9, 0.3, 1.21]], "Sn": [[3.1, 9.99, 10.51], [6.23, 9.01, 10.38]], "Zn": [[2.32, 4.86, 7.06], [1.66, 1.79, 5.19], [7.66, 2.99, 8.84], [10.13, 2.65, 0.07], [1.2, 7.5, 8.6], [4.54, 4.62, 1.21], [4.16, 8.61, 7.19], [6.76, 1.11, 3.74], [10.05, 5.05, 2.05], [2.4, 4.82, 3.81], [8.9, 10.6, 9.13], [7.63, 5.23, 6.58], [2.25, 7.7, 4.94]]}}, "density": {"method": "The volume that VASP's r²SCAN+rVV10 gave after the learned potential's quench.", "known_error": "It was 4% from the measured density (root mean square) in 45 oxide glasses and dense films.", "g_per_cm3": 5.23}, "thermal_conductivity": {"method": "Calculated by the harmonic theory of Allen and Feldman, in r²SCAN+rVV10 without spin, by our plane-wave PAW DFT code. That relaxed the cell's atoms again at its volume, to 0.003 eV/Å, and found its force constants by perturbation theory, at 500 eV and Γ. They were interpolated to 4×4×4 wavevectors, with the long-ranged forces of the Born charges. A mode's diffusivity sums its couplings to the others by the heat flux, and we gave that sum's delta function a Gaussian's standard deviation of 1.1 meV, which is four spacings of the lower half of the modes. The modes have Bose–Einstein statistics, and the structure is frozen at every temperature. Anharmonicity, the long free paths of sound waves, any electrons' heat and a film's interfaces are left out.", "known_error": "It usually reads low, and it failed its check on films. For about 55 bulk oxide glasses at room temperature, it gave a median 0.8 of the measured value, and 0.65 to 1.1 for eight in ten. About a quarter of those were measured as diffusivities, which we multiplied by our own heat capacities. For 19 oxide and nitride films the median was 0.8 too, but that range was 0.5 to 1.6, and it predicted the changes between one laboratory's films no better than assuming none. In–Zn and In–Ga–Zn oxides read 0.45 to 0.75, and no oxide of Hf or Zr could be checked. Other temperatures are nearly unchecked, and the cold values can be much lower still, as Si₃N₄'s was at 100 K.", "at_300_k_w_per_m_k": 0.795, "along_x_y_and_z_at_300_k_w_per_m_k": [0.771, 0.861, 0.753], "by_temperature_w_per_m_k": {"100 K": 0.465, "150 K": 0.602, "200 K": 0.691, "250 K": 0.752, "300 K": 0.795, "400 K": 0.848, "500 K": 0.878, "600 K": 0.895}}, "dielectric_response": {"method": "Perturbation theory in r²SCAN+rVV10 by our DFT code, on a shifted 2×2×2 mesh, with the ions' part from the harmonic modes at Γ. One soft mode can dominate that part in a cell.", "known_error": "These weren't themselves checked against measurements. In 356 oxide cells both constants were a median 2% above those of a method in VASP, whose static constant erred by about 25% against measured oxides. That one was 1.6 to 1.8 times too high for five of nine films with much La or Zr, and only 0.4 to 0.6 of the four highest measured constants, those of Nb₂O₅, SrTa₂O₆, LaLuO₃ and a bismuth borate.", "electronic_dielectric_constant": 3.68, "static_dielectric_constant": 12.0, "mean_born_charges_e": {"Ga": 2.87, "O": -1.97, "Sn": 3.77, "Zn": 2.15}}, "run_times": ["r²SCAN+rVV10 relaxation, perturbation theory with a field and Allen–Feldman sums in our DFT code (97 atoms): 521 s on 16 vCPUs (AMD EPYC)."]}